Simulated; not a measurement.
{"formula": "La4SiPTe2", "space_group": "P2/m", "property": "plasma frequency and Fermi velocity", "method": {"name": "r²SCAN+rVV10", "program": "The DFT code and BoltzTraP2 26.3.1", "known_error": "In our tests on 28 metals, its plasma frequencies missed the measured ones by 13% in the median and were mostly too high, most of all in the magnets Fe and FeSn, at 1.7 and 2.6 times the measured."}, "notes": ["BoltzTraP2 interpolated the bands from 612 irreducible k-points. The sums over the Fermi surface are at 300 K, without spin–orbit coupling. The plasma frequency is Drude's, unscreened. All electrons are taken to have one mean free path λ, which isn't calculated. Correlations that make electrons heavier are left out."], "values": {"plasma_frequency_eV": 3.04, "rms_fermi_velocity_1e5_m_per_s": 5.97, "resistivity_times_mean_free_path_1e-16_ohm_m2": 32.0, "lowest_plasma_frequency_eV": 2.78, "highest_plasma_frequency_eV": 3.19, "resistivity_times_mean_free_path_along_best_axis_1e-16_ohm_m2": 29.8, "resistivity_times_mean_free_path_along_worst_axis_1e-16_ohm_m2": 36.0}, "structure": {"cell": {"a": 7.645, "b": 4.42, "c": 7.864, "beta": 108.89}, "sites": [["La", "2m", 0.2607, 0, 0.7802], ["La", "2n", 0.2414, 0.5, 0.2228], ["Si", "1a", 0, 0, 0], ["P", "1e", 0.5, 0.5, 0], ["Te", "1f", 0, 0.5, 0.5], ["Te", "1g", 0.5, 0, 0.5]], "relaxed_in": "r²SCAN+rVV10", "starting_structure": "a calculated one from the Alexandria database"}, "ground_state": {"method": "r²SCAN+rVV10", "program": "dft", "energy_above_hull_meV_per_atom": 1, "magnetic_order": "none"}, "notes_on_the_results": {"notes": ["The plasma frequency is 3.19 eV along b, 3.14 at 4° from a and 2.78 at 4° from the normal to the ab plane, with a root mean square of 3.04. On their own k-mesh, these sums have 0.31 states per eV and atom at the Fermi level.", "The resistivity times λ is 29.8 × 10⁻¹⁶ Ω m² along b, 30.8 along a and 36.0 normal to the ab plane, with a harmonic mean of 32.0."]}, "run_times": {"this_property": ["r²SCAN+rVV10 single point with band energies, 5 runs (8 atoms, 200 k-points): from 7 s (bands at 91 k-points) to 20 s (bands at 320 k-points) on 16 vCPUs (AMD EPYC), summing to 76 s.", "BoltzTraP2, band interpolation and Boltzmann transport, 3 runs (8 atoms, 2 bands): from 3 s (241 irreducible k-points) to 4 s (91 irreducible k-points) on 4 vCPUs (AMD EPYC), summing to 10 s.", "Together these used 21 vCPU-minutes."]}}